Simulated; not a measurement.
{"formula": "La2AgGaSe5", "space_group": "Cmc2_1", "property": "Bader charges", "method": {"name": "r²SCAN+rVV10, with Bader's analysis of the density", "program": "our DFT code", "known_error": "In our tests on over 100 crystals, our DFT code's and VASP's mean charges of an element differed by 0.01 e in the median, and by about 0.3 e at most, in perchlorates, where our DFT code's match a calculation with all the electrons."}, "notes": ["Sites are numbered by element in the order of the structure's list, and are given only where an element's atoms differ by 0.05 e or more.", "A Bader charge is not an oxidation state: in a salt it's usually smaller, and in an alloy it also counts how the atoms share the space.", "Our own script averages the atoms' charges, and gives any maximum of the density on a bond between two like atoms of a non-metal or metalloid to those atoms.", "The remaining notes are on the crystal's structure and ground state.", "r²SCAN+rVV10 puts Cu's and Ag's filled d levels too high, so such a compound's gap is typically 0.6 to 1.1 eV too narrow, and can close."], "structure": {"cell": {"a": 4.09, "b": 18.306, "c": 11.898}, "sites": [["Ag", "4a", 0, 0.2245, 0], ["La", "4a", 0, 0.1214, 0.3393], ["La", "4a", 0, 0.1277, 0.7219], ["Ga", "4a", 0, 0.4315, 0.5717], ["Se", "4a", 0, 0.0409, 0.9642], ["Se", "4a", 0, 0.2909, 0.348], ["Se", "4a", 0, 0.3157, 0.6658], ["Se", "4a", 0, 0.3671, 0.0267], ["Se", "4a", 0, 0.4979, 0.748]], "relaxed_in": "r²SCAN+rVV10", "starting_structure": "a calculated one from the Alexandria database"}, "values": {"mean_charges_e": {"Ag": 0.36, "La": 1.84, "Ga": 1.06, "Se": -1.02}, "charges_of_unlike_sites_e": {"Se1": -0.86, "Se2": -1.05, "Se3": -0.97, "Se4": -1.14, "Se5": -1.08}, "mean_basin_volumes_Å3": {"Ag": 19.4, "La": 21.6, "Ga": 13.9, "Se": 29.2}}, "ground_state": {"method": "r²SCAN+rVV10", "program": "our DFT code", "energy_above_hull_meV_per_atom": 25, "magnetic_order": "none"}, "run_times": {"this_property": ["Our DFT code, r²SCAN+rVV10 single point with Bader charges (18 atoms, 80 k-points): 26 s on 16 vCPUs (AMD EPYC)."]}}